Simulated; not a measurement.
{"formula": "KAmMo2O8", "space_group": "C2/c", "property": "altermagnetism and spin splitting", "method": {"name": "r²SCAN", "program": "dft", "known_error": "Its classing of a given order agreed with a second analysis for all 137 antiferromagnets in our tests, so it is as sure as the calculated order and structure."}, "notes": ["These values belong to the calculated collinear order, which may well not be the real one, and another order would have others.", "The values leave out spin–orbit coupling.", "The remaining notes are on the crystal's structure and ground state.", "Nearly all the compounds of Am from which the hull is built are copies of like elements' compounds, so a missing competing phase is likelier than usual.", "A partly filled 5f shell has several states in r²SCAN, and a calculation can end in one that is up to 0.1 eV per atom above the lowest, with another gap and another ranking of the magnetic orders. In our tests against measurement, r²SCAN bound trivalent americium too weakly, by about 0.8 eV for each Am atom, and tetravalent by 0.4. So it can make americium divalent where it really isn't.", "The moments on americium are the spins alone, without the orbital moment. In trivalent americium, the usual kind, the orbital moment cancels the spin, so americium may really have no moment.", "r²SCAN puts the filled 5f levels of americium too high and the empty ones too low, so the real gap may be much wider than r²SCAN's, as it was by 1.5 to 2 eV in our tests of three dioxides.", "The ground state's band edges weren't searched for again with spin–orbit coupling, so its gap with that may be too wide. The ground state's two gaps alone don't show whether spin–orbit coupling has inverted the bands.", "With spin–orbit coupling a gap in r²SCAN is usually too narrow, unless the bands are inverted, so it needn't be nearer the real one than the gap without.", "r²SCAN can choose the wrong magnetic order, or give one to a crystal that really has none."], "values": {"is_altermagnet": false, "largest_spin_moment_within_a_sphere_μB": 5.37}, "structure": {"cell": {"a": 10.761, "b": 10.415, "c": 7.857, "beta": 131.37}, "sites": [["K", "4e", 0, 0.194, 0.25], ["Am", "4e", 0, 0.7715, 0.25], ["Mo", "8f", 0.1936, 0.4965, 0.2402], ["O", "8f", 0.0266, 0.3948, 0.972], ["O", "8f", 0.1279, 0.0707, 0.6946], ["O", "8f", 0.1895, 0.4167, 0.4314], ["O", "8f", 0.2338, 0.1558, 0.1321]], "relaxed_in": "r²SCAN", "starting_structure": "a guess, made by putting other elements into another crystal's structure, with its cell estimated from like compounds, by learned potentials and a fit to DFT's volumes"}, "ground_state": {"method": "r²SCAN", "program": "dft", "energy_above_hull_meV_per_atom": 12, "magnetic_order": "antiferromagnetic"}, "notes_on_the_results": {"notes": ["In the calculated order, spins are opposed in all of the Am–Am pairs at 4.08 Å. The real crystal's pattern can be another.", "It isn't an altermagnet, since a translation takes one spin's atoms to the other's, which makes the two spins' bands the same at every k-point. None of the orders that were searched is one.", "The remaining notes are on the crystal's structure and ground state.", "The crystal lies 12 meV per atom above another structure of this formula, one built by analogy with a form of KSmMo₂O₈, in space group Pbcn."]}}